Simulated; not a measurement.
{"step": "SiClN(CH3)2* → SiN(CH3)2* + Cl*", "face": "NbSi₂(10-12)", "about": "Part of a network of reactions for the thermal atomic layer deposition of NbSi2 on itself. The slab was cut from the crystal at rev-vdW-DF2's lattice (a = 4.810, c = 6.607 Å), and is 7.6 Å thick, with its lowest 52% of atoms held and Si outermost. In rev-vdW-DF2 it had the lowest surface energy, by only 1 to 3%, of 24 endings of 6 low-index faces that aren't polar, each in its smallest cell, at chemical potentials midway between those of the film's equilibria with its two neighbouring solids. In rev-vdW-DF2's tests of this slab with Cl, CO and an adatom, a finer k-mesh than the energies' moved an energy of adsorption by up to 0.006 eV (0.5%), a wider cell (where the site was the same) by 0.01 eV (1.0%), and more held layers by 0.03 eV (2.5%), where the percentages are of those energies' mean size.", "method": "Plane-wave PAW DFT in our DFT code. rev-vdW-DF2 made the structures and vibrations, from starts that learned potentials proposed, and r²SCAN+rVV10, optB88-vdW and RPBE are single points on those structures. optB88-vdW is close kin to rev-vdW-DF2, so their agreement shows little, and RPBE has no dispersion, so it binds large fragments too weakly. A star marks what is adsorbed. Each fragment is alone in its cell on a clean face, where a film that grows is crowded and rough. Energies are electronic, with no zero-point energy unless they say so. The slab is Nb27Si60, with its lowest 45 atoms held, in a cell of 1.53 nm² by 25 Å, with a dipole correction. Its k-mesh is 2×2 shifted for structures and 3×3 shifted for energies, which are extrapolated from a Gaussian smearing of 0.2 eV. Each energy had a search for lower electronic states. rev-vdW-DF2's also tested for a magnet, and the other methods have spin only where it found one. Wavenumbers are with the slab held still, so by the reduced mass the stretch of a bond to one of its atoms is too low, by up to about half where that atom is much the lighter. Reactants and products are each at their lowest found, and apart, from runs that aren't among those timed here. Atoms count as bonded within 1.22 times the sum of their covalent radii plus 0.1 Å, and hollows of different stacking aren't told apart.", "search": "The learned potential PET-MAD began 18 scans and 40 guesses with the bonds half made, and refined the lowest, which it also tried at 24 other places. Another learned potential climbed from 32 copies of the lowest tops. DFT tried 4 of the lowest paths, and a lower one may exist. Moves between sites and conformers are taken to be faster than the step. One calculator jumped between all these structures, which is the likely cause of any warning on its trajectory's energy.", "known_errors": ["Against 15 barriers of small molecules on Ru, Rh, Ir and NiAl, derived from measurements (three are those of functionals that match molecular beams, one of them RPBE), the mean absolute error was 0.41 eV (46% of the mean size) in rev-vdW-DF2, 0.50 (55%) in r²SCAN+rVV10, 0.35 (39%) in optB88-vdW and 0.16 (18%) in RPBE. On average rev-vdW-DF2 put the 7 from the gas 0.56 eV (77%) too low, the 5 splittings on the surface 0.29 eV (31%) too low and the 3 recombinations 0.28 eV (22%) too high. In rev-vdW-DF2, 29 differences between them of over 0.2 eV (0.87 on average) were 58% off, and 86% had the right sign. So rev-vdW-DF2 missed our pass mark (0.2 eV and 25%, with differences under 50% off and 85% right in sign). RPBE met it. Trends between faces are barely tested. No measured case had a halogen, a precursor or a large ligand, or was on Mo or a silicide.", "A random 162 steps were searched again on PET-MAD alone, about three times as hard and from another seed. In rev-vdW-DF2 its top was over 0.1 eV lower (about 14% of a typical barrier) in 24, and that much higher in 11. Only 10 of the lower ones were converged saddles that lead to the products, and those were at most 0.5 eV lower.", "As a test of the program alone, VASP made r²SCAN+rVV10 single points on the same structures for 1099 steps of smaller fragments without spin. Its barriers differed from our DFT code's by a mean 0.004 eV (0.6% of their mean size), and by at most 0.03."], "outcome": "The top is a saddle that was converged on DFT's forces, with a negative curvature along its mode. DFT relaxations from its two sides gave the structures before and after it. Those could stop at 0.05 eV/Å, so either may be a shelf and no true minimum.", "top_above_the_reactants_eV": {"rev-vdW-DF2": 0.7, "r²SCAN+rVV10": 0.85, "optB88-vdW": 0.69, "RPBE": 0.58, "range": "0.27 eV, 38% of their mean size (0.16 eV without RPBE)"}, "reaction_energy_eV": {"rev-vdW-DF2": -0.29, "r²SCAN+rVV10": -0.33, "optB88-vdW": -0.27, "RPBE": -0.6, "range": "0.33 eV, 89% of their mean size (0.06 eV without RPBE)", "signs": "agree"}, "rates": {"about": "By transition-state theory, at kT/h over the highest in free energy of the top and the two sides, with no tunnelling, diffusion or count of equivalent paths. Where two fragments meet, a constant is per site, and is to be multiplied by both coverages. The adsorbate's atoms vibrate harmonically on a rigid slab, with imaginary modes and those under 50 cm⁻¹ raised to that, which understates the entropy of what is loosely bound.", "°C": [200, 300, 400], "forward": {"rev-vdW-DF2_zero_point_change_to_the_top_eV": -0.04, "rev-vdW-DF2_prefactor_over_the_top_at_300_°C_per_s": "2.1e+13", "log10_rate_constant_per_s": {"rev-vdW-DF2": [6.2, 7.5, 8.4], "r²SCAN+rVV10": [4.7, 6.2, 7.3], "optB88-vdW": [6.3, 7.6, 8.5], "RPBE": [7.6, 8.6, 9.4], "range": [2.9, 2.4, 2.1], "range_without_RPBE": [1.6, 1.4, 1.2]}}, "backward": {"rev-vdW-DF2_zero_point_change_to_the_top_eV": -0.01, "rev-vdW-DF2_prefactor_over_the_top_at_300_°C_per_s": "7.6e+11", "log10_rate_constant_per_s": {"rev-vdW-DF2": [1.4, 3.2, 4.5], "r²SCAN+rVV10": [-0.6, 1.6, 3.1], "optB88-vdW": [1.8, 3.5, 4.8], "RPBE": [-0.5, 1.6, 3.2], "range": [2.4, 1.9, 1.7], "range_without_RPBE": [2.4, 1.9, 1.7]}}}, "in_rev-vdW-DF2": {"apart": {"SiClN(CH3)2*": "N to 1 Si; Si to 2 Nb and 1 Si", "SiN(CH3)2*": "Si to 2 Nb and 2 Si", "Cl*": "Cl to 1 Nb and 1 Si"}, "along_the_path": {"before": {"eV_against_the_top_on_the_structures_mesh": -0.71, "parting_Si10–Cl11_Å": 2.13, "bonded": "N to 1 Si; Si to 2 Nb and 1 Si"}, "top": {"eV_against_the_top_on_the_structures_mesh": 0.0, "parting_Si10–Cl11_Å": 2.52, "bonded": "Si to 2 Nb and 2 Si; Cl to 1 Si"}, "after": {"eV_against_the_top_on_the_structures_mesh": -0.66, "parting_Si10–Cl11_Å": 4.09, "bonded": "Si to 2 Nb and 3 Si; Cl to 1 Nb and 1 Si"}}, "at_the_top": {"bonds_to_the_slab_Å": {"Si10–Si(s)": [2.49, 2.93], "Si10–Nb(s)": [2.53, 2.64], "Cl11–Si(s)": [2.39]}, "own_bonds_Å": {"C1–N5": 1.46, "N5–C6": 1.46, "N5–Si10": 1.76, "Si10–Cl11": 2.52}, "bader_charge_e": -0.55, "bader_charges_e": {"C1": 0.32, "N5": -1.38, "C6": 0.33, "Si10": 0.74, "Cl11": -0.67}, "work_function_eV": {"clean": 4.98, "with_it": 4.55}, "d_band_centre_of_the_bonded_atoms_when_clean_eV": 0.6, "largest_move_of_a_slab_atom_Å": 0.09, "wavenumbers_cm-1": "81i 64 79 88 110 133 170 185 191 202 269 317 324 392 623 942 1028 1063 1114 1140 1234 1383 1406 1417 1428 1432 1450 2893 2902 2955 2959 3005 3014", "structure_Å": "C1 0.00 0.00 2.84; H2 0.88 -0.25 2.24; H3 -0.43 -0.93 3.24; H4 0.31 0.64 3.68; N5 -1.00 0.67 2.00; C6 -2.22 0.98 2.73; H7 -2.64 0.05 3.16; H8 -2.97 1.42 2.06; H9 -2.03 1.69 3.56; Si10 -0.48 1.58 0.58; Cl11 0.90 3.29 1.81; Nb(s) -2.08 1.84 -1.50; Nb(s) 1.00 0.62 -1.23; Si(s) -1.40 -0.54 -0.37; Si(s) 1.82 3.11 -0.38"}}, "run_times": ["a search for a fragment's poses with the learned potential PET-MAD (98 atoms): 1,173 s on 16 vCPUs (Intel Xeon).", "a search for a step's saddles with the learned potential PET-MAD (98 atoms): 1,143 s on 16 vCPUs (AMD EPYC).", "rev-vdW-DF2 search for a saddle and its ends in our DFT code, with the learned potential PET-MAD choosing the steps, 2 runs (98 atoms): 685 to 1,725 s each on 16 vCPUs (AMD EPYC, Intel Xeon).", "rev-vdW-DF2 relaxation of a slab in our DFT code (87 atoms): 33 s on 16 vCPUs (AMD EPYC).", "rev-vdW-DF2 single point on a slab in our DFT code, with a search for lower electronic states, 3 runs (87 to 98 atoms): 16 to 273 s each on 16 vCPUs (AMD EPYC).", "r²SCAN+rVV10 single point on a slab in our DFT code, with a search for lower electronic states, 2 runs (87 to 98 atoms): 89 to 168 s each on 16 vCPUs (AMD EPYC).", "optB88-vdW single point on a slab in our DFT code, with a search for lower electronic states, 2 runs (87 to 98 atoms): 48 to 90 s each on 16 vCPUs (AMD EPYC, Intel Xeon).", "RPBE single point on a slab in our DFT code, with a search for lower electronic states, 2 runs (87 to 98 atoms): 24 to 47 s each on 16 vCPUs (AMD EPYC).", "searches for saddles and their ends with a learned potential, and not DFT (98 atoms): 8 s on one shared H100.", "rev-vdW-DF2 force constants of an adsorbate by finite differences in our DFT code, 2 runs (98 atoms): 1,099 to 1,266 s each on 16 vCPUs (AMD EPYC, Intel Xeon)."]}